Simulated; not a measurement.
{"formula": "Rb2Pt(IO3)6", "space_group": "R-3", "property": "effective masses", "method": {"name": "r²SCAN without spin–orbit coupling or phonons, as the bare bands' conductivity masses, averaged over each edge's carriers at 300 K", "program": "The DFT code and BoltzTraP2 26.3.1"}, "notes": ["A carrier's mass is the harmonic mean over directions.", "The distance to the next band is the least at one k-point, among the states within 0.1 eV of the edge.", "Spin–orbit coupling on its heavy atoms can change the masses markedly.", "Coordinates of k are in the reciprocal axes of the conventional cell.", "The remaining notes are on the crystal's structure and ground state.", "In our tests on compounds of Rh, Ir, Pd, Pt or Au with oxygen or a halogen, the gap in r²SCAN was typically 30 to 50% narrower than HSE06's, which may itself be too wide.", "With spin–orbit coupling a gap in r²SCAN is usually too narrow, so it needn't be nearer the real one than the gap without."], "caution": "Some of these results are doubtful; see the notes after them.", "values": {"electron_mass_mₑ": 17, "electron_masses_by_direction_mₑ": {"in the ab plane": 16, "along c": 22}, "electron_density_of_states_mass_mₑ": 21, "effective_density_of_conduction_states_at_300_K_per_cm3": 2.5e+21, "conduction_bottom_at": "zone-boundary point k = (0, 1, 0.5)", "distance_to_the_next_conduction_band_eV": 0.0, "hole_mass_mₑ": 7.1, "hole_masses_by_direction_mₑ": {"in the ab plane": 6.8, "along c": 7.6}, "hole_density_of_states_mass_mₑ": 14, "effective_density_of_valence_states_at_300_K_per_cm3": 1.3e+21, "valence_top_at": "zone-boundary point k = (0.5, 0, 0.5)", "distance_to_the_next_valence_band_eV": 0.0}, "structure": {"cell": {"a": 11.43, "c": 11.498}, "sites": [["Rb", "6c", 0, 0, 0.3326], ["Pt", "3a", 0, 0, 0], ["I", "18f", 0.0226, 0.4125, 0.7744], ["O", "18f", 0.0467, 0.5711, 0.3617], ["O", "18f", 0.0624, 0.5361, 0.1234], ["O", "18f", 0.0757, 0.9162, 0.1072]], "relaxed_in": "r²SCAN", "starting_structure": "a calculated one from the Materials Cloud three-dimensional crystals database, as copied in the data set Massive Atomic Diversity"}, "ground_state": {"method": "r²SCAN", "program": "dft", "energy_above_hull_meV_per_atom": 0, "magnetic_order": "none"}, "notes_on_the_results": {"notes": ["The conduction band comes within 0.02 eV of its bottom at the zone-boundary point k = (0.5, 0, 0.5) too.", "Two bands meet at the conduction bottom.", "HSE06 puts the conduction bottom at zone-boundary point k = (0.5, 0.5, 0), so the electrons' masses may differ from these.", "HSE06 puts the valence top at zone-boundary point k = (0.5, 0.5, 0), so the holes' masses may differ from these.", "With spin–orbit coupling the valence top is at Γ, so the holes' masses may differ from these."], "on_the_method": {"known_error": "We have no test on bands as narrow as its electrons' and holes', whose masses depend strongly on the functional, and whose real carriers often hop as small polarons."}}, "run_times": {"this_property": ["r²SCAN single point with band energies, 5 runs (27 atoms, 3×3×3 k-mesh): from 10 s (bands at 26 k-points) to 45 s (bands at 320 k-points) on 16 vCPUs (AMD EPYC), summing to 2.4 min.", "r²SCAN single point with band energies (27 atoms, 3×3×3 k-mesh, bands at 1 k-point): 14 s on 4 vCPUs (AMD EPYC).", "BoltzTraP2, band interpolation and Boltzmann transport (27 atoms, 7 bands, 236 irreducible k-points): 3 s on 4 vCPUs (Intel Xeon).", "Together these used 39 vCPU-minutes."]}}